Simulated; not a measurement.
{"formula": "TlCeF5", "space_group": "Immm", "property": "refractive index and optical absorption", "method": {"name": "r²SCAN by independent particles, moved to HSE06's gap, without excitons, local fields, phonons or spin–orbit coupling", "program": "dft", "known_error": "In our tests on 54 crystals with direct gaps over 1.2 eV, it missed the refractive index measured below the gap by 3% on average, while Abbe numbers were about a quarter too high, and absorption near the edge was often only half the measured."}, "notes": ["If p, d or f levels of Tl form a band edge, spin–orbit coupling mixes them, which can brighten a weak or forbidden transition, though not one that parity forbids, and can shrink the spread between polarisations. r²SCAN misplaces the f levels of Ce, so the transitions from or to them are unreliable.", "The onsets share the error of HSE06's gap. In our three tests on gaps that end in an empty f level, HSE06 without spin–orbit coupling lay 0 to 1.1 eV above the measured optical gap.", "In our tests on five halides of Tl or Pb, HSE06's gap with the coupling was 0.4 to 1.0 eV narrower than the measured one.", "Coordinates of k are in the reciprocal axes of the conventional cell.", "The remaining notes are on the crystal's structure and ground state.", "Without spin–orbit coupling, the gap in r²SCAN of a halide of Tl or Pb is typically about 10% too narrow."], "caution": "Some of these results are doubtful; see the notes after them.", "values": {"refractive_index_at_long_wavelengths": 1.57, "electronic_permittivity": 2.46, "refractive_index_at_589_nm": 1.6, "refractive_index_at_589_nm_by_polarisation": {"along a": 1.52, "along b": 1.61, "along c": 1.68}, "birefringence_at_long_wavelengths": 0.129, "birefringence_at_589_nm": 0.157, "abbe_number": 19, "onset_of_direct_absorption_at_1_per_μm_eV": 3.43, "onset_above_band_gap_eV": 0.26, "onset_of_direct_absorption_at_10_per_μm_eV": 4.06, "direct_absorption_at_589_nm_per_μm": 0, "efficiency_of_an_ideal_solar_cell_0.5_μm_thick_by_direct_absorption_percent": 1.5}, "structure": {"cell": {"a": 4.556, "b": 7.709, "c": 9.6}, "sites": [["Tl", "2a", 0, 0, 0], ["Ce", "2c", 0.5, 0.5, 0], ["F", "2d", 0.5, 0, 0.5], ["F", "4h", 0, 0.2777, 0.5], ["F", "4i", 0, 0, 0.2808]], "relaxed_in": "r²SCAN", "starting_structure": "a calculated one from the Alexandria database"}, "ground_state": {"method": "r²SCAN", "program": "dft", "energy_above_hull_meV_per_atom": 101, "magnetic_order": "none"}, "notes_on_the_results": {"notes": ["Every transition is moved up by 1.31 eV, which makes the least direct gap 3.17 eV, as in HSE06. That is also its band gap.", "The transition across r²SCAN's least direct gap, at the zone-boundary point k = (0.5, 0, 0.5), is forbidden or nearly so: its Kane energy 2|p|²/m is under 0.01 eV. No transition at that point up to 3.0 eV higher has a mean Kane energy of 1 eV.", "Some polarisation reaches 1 per μm at 3.40 eV, and at 3.55 eV all of them do, a spread of 0.15 eV. By axis, it is first reached at 3.55 eV along a, 3.43 eV along b and 3.40 eV along c.", "Up to 10 eV, the mean ε₂, smoothed by 0.1 eV, has 7 peaks, of which the lowest in energy and the most prominent are 0.43 at 3.6 eV, 1.4 at 4.2 eV, 1.4 at 5.9 eV and 2.8 at 8.0 eV.", "Sunlight (AM1.5G) offers 1.1 mA/cm² above the band gap of 3.17 eV, of which a film 500 nm thick on a mirror, with no reflection at its front, absorbs 0.6. With only the radiative loss of a perfect absorber with that gap, a film's efficiency would be 1.5%.", "Spin–orbit coupling, which is left out, narrows the least direct gap by 0.11 eV, and may move the onsets by as much.", "The remaining notes are on the crystal's structure and ground state.", "The crystal lies 101 meV per atom above another structure of this formula, one from the Materials Project in space group P2_1/c."]}, "run_times": {"this_property": ["HSE06 single point with band energies (7 atoms, 75 k-points, bands at 6 k-points): 62 s on 16 vCPUs (AMD EPYC).", "r²SCAN single point with independent-particle optics (7 atoms, 96 k-points, 48-point k-mesh for the optics, 74 bands, k·p interpolation between the k-points): 40 s on 4 vCPUs (AMD EPYC).", "r²SCAN single point with independent-particle optics (7 atoms, 96 k-points, 1 k-point for the optics, 25 empty bands): 10 s on 4 vCPUs (AMD EPYC).", "Together these used 20 vCPU-minutes."]}}